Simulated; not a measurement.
{"property": "binding of a point defect to a dislocation", "host": "Ge", "host_structure": "diamond-cubic", "dislocation": "90° Shockley partial", "burgers_vector": "1/6⟨112⟩, 2.32 Å long", "line": "⟨110⟩", "glide_plane": "{111}", "form": "glide set, with the double-period reconstruction", "defect": "Ti in place of Ge", "series": ["Substitutes for Ge, and its vacancy, at the 90° Shockley partial (double period) in Ge, by defect", "Ti in place of Ge at the dislocations of Ge, by dislocation", "Substitutional Ti at the 90° Shockley partial (double period) in diamond-cubic elements, by host"], "definition": "The defect's energy in the perfect crystal less that at its best place found at the core, each over the same cell without it, so that a positive value means attraction. The defect is defined by the atoms added and removed, and may take any shape. The main value has the Fermi level at the middle of each method's own gap, and on each side the charge that HSE06 makes stable there, among those found. The cores' own bands keep their filling.", "cell": "A periodic cell of 576 atoms, 16.1 Å long along the line, has two straight dislocations of opposite sign, joined by a ribbon of intrinsic stacking fault. Each lies 20 Å from the nearest other, and the cell was strained to cancel its mean stress, except along the line. One dislocation takes the defect.", "method": "Plane-wave PAW DFT in our DFT code, at 0 K, with no vibrations or spin–orbit coupling. Every run has a cutoff of 330 eV (the middle of its fade, and below the program's default for many elements), with our DFT code's larger frozen core for Ge, and Gaussian smearing of 0.01 eV. r²SCAN relaxed the structures, at its own lattice. The values in HSE06 and a dielectric-dependent r²SCAN hybrid (5.6% exact exchange, which is 1/ε∞ in r²SCAN) are single points on those. Each supercell's energy follows our DFT code's search for lower electronic states, magnetic ones included. The reference is a perfect supercell of 576 atoms with the same length along the line. Forces are under 0.02 eV/Å, at the k-point (¼, ¼, ¼). Charged cells have Kumagai and Oba's correction, with r²SCAN's static permittivity (a mean of 17.7), and the two cells are aligned by the potential at the atoms farthest from the cores. A charge counts only where our own test finds its carriers bound to the defect, and not spread through the cell or along a core. A carrier that only a hybrid's own relaxation would trap is missed.", "search": "At the core the learned potential PET-MAD made 79 relaxations, from unlike sites and from random leaps. At each charge of the main search another learned potential relaxed 59 starts. DFT relaxed 19 structures: the lowest of those and some sites picked for their strain or bonding, and at other charges its own lowest and some with a bond opened. The perfect crystal was searched likewise, with 8 in DFT.", "known_errors": "This kind of calculation missed its small check against measurements. In Si, r²SCAN binds neutral O 44% and neutral B 90% more strongly than measured, and neutral Au 53% more weakly, though measurements average over sites. A weaker check of sites, mostly against images of nitride alloys, passed with 9 of 10: in eight cases in GaN, AlN and diamond (four from one experiment) r²SCAN puts the solute on the observed side of the core, as its size alone would, and in GaN it picks the dislocation that gathers more Al, but not the one that gathers more Mg. Binding energies in other hosts, and the charge levels, are unchecked. In 15 repeats, a cell with 1.8 times the atoms changed r²SCAN's binding by 0.025 eV (3%) on average, and by up to 0.08 eV (20%) for a charged dopant in GaAs. In 5, a longer line changed it by 0.016 eV (1%) on average. In 29 random cases, two searches from different seeds, one twice as wide and neither with exchanges of atoms, gave main values within 0.05 eV in 25. For a vacancy and an interstitial in SiC they differed by 0.6 and 0.7 eV (19 and 66%). In 6 cases the energy at some charge differed by over 0.1 eV, so the other charges and the levels are less sure. On 67 bindings in 14 semiconductors, r²SCAN in VASP differed by 0.024 eV (2%) on average, and at most by 0.18 eV (43%), for Cu in InP. That leaves out five in which VASP ended in another spin state, and those in which it gave no value. In 58 tests of r²SCAN, PBEsol and RPBE on small cells, these settings gave forces within 0.5% of those at 600 eV with the default cores.", "doubts": ["Some of these results are doubtful; see the notes after them."], "charge": {"at_the_core": -1, "in_the_perfect_crystal": -1}, "binding_energy_eV": {"r²SCAN": 1.3, "HSE06": 1.27, "dielectric-dependent r²SCAN hybrid": 1.26}, "agreement": "All find attraction. They span 0.04 eV, or 3% of their mean size.", "by_charge": {"+2": {"r²SCAN at the core": "leaves holes in a band", "r²SCAN in the perfect crystal": "leaves holes in a band"}, "0": {"r²SCAN at the core": "5 Ge at 2.44–2.79 Å, 0.0 μB", "r²SCAN in the perfect crystal": "4 Ge at 2.52 Å, 0.0 μB", "binding_eV": {"r²SCAN": 1.03, "HSE06": 1.06}}, "−1": {"r²SCAN at the core": "5 Ge at 2.43–2.77 Å, 1.0 μB", "r²SCAN in the perfect crystal": "4 Ge at 2.51–2.52 Å, 1.0 μB", "binding_eV": {"r²SCAN": 1.3, "HSE06": 1.27}}, "−2": {"r²SCAN at the core": "5 Ge at 2.44–2.73 Å, 0.0 μB, but not stable while the clean core is neutral, so the core itself may hold these carriers", "r²SCAN in the perfect crystal": "9 Ge at 2.60–2.97 Å, 2.0 μB, and metastable, as freeing carriers to a band gains 0.83 eV"}}, "charge_levels": {"about": "Transitions between the charges that count, in eV above the perfect crystal's valence edge, so with no shallow, hydrogen-like ones. HSE06 has only the charges that r²SCAN makes stable in or near its gap, at the core or in the crystal. The core's are given only within the window in which the clean core stays neutral, as judged by the clean array's bands and by opening a bond to trap two carriers.", "r²SCAN": {"crystal's_gap": 0.34, "in_the_perfect_crystal": "none found", "window": [0.02, 0.24], "at_the_core": {"0/−1": 0.08}, "binding_eV_with_the_Fermi_level_at_the_window's_ends": [1.03, 1.19]}, "HSE06": {"crystal's_gap": 0.77, "in_the_perfect_crystal": {"0/−1": 0.38}, "window": [0.04, 0.61], "at_the_core": {"0/−1": 0.17}, "binding_eV_with_the_Fermi_level_at_the_window's_ends": [1.06, 1.27]}}, "by_place": {"about": "r²SCAN's binding at each unlike place that it relaxed, with the charge 0 there and in the perfect crystal.", "columns": ["x from the core's middle (Å)", "y", "the clean site's volume (% over the crystal's)", "nearest atoms", "binding (eV)"], "rows": [[0.1, 0.1, 2.6, "5 Ge at 2.44–2.79 Å", 1.03], [0.2, 0.2, 2.5, "5 Ge at 2.44–2.78 Å", 1.01], [-1.3, -1.0, 1.5, "7 Ge at 2.47–3.03 Å", 0.86], [1.4, -0.8, 0.6, "6 Ge at 2.48–3.02 Å", 0.78], [1.3, -0.6, 1.5, "6 Ge at 2.54–2.95 Å", 0.77], [2.4, 3.5, 7.2, "4 Ge at 2.54–2.60 Å", 0.41], [-2.2, -3.1, -5.8, "6 Ge at 2.41–2.89 Å", 0.02], [-9.2, 9.4, 0.2, "4 Ge at 2.52–2.53 Å", 0.01, "between the dislocations"]]}, "structures_in_r²SCAN": {"about": "Of the main states. Atoms are given in Å from the guest, with z along the line, and at the core y normal to {111}. The crystal's nearest neighbours are 2.46 Å apart. A Löwdin charge depends on its basis, and suits only a comparison of the two places.", "clean_core": {"period_ang": 8.03, "in_8.03_ang_of_line": {"rings_of_3_4_5_or_7_atoms": {"5": 4, "7": 8}, "atoms_without_their_four_usual_neighbours": {}}, "shortest_and_longest_bonds_ang": {"Ge–Ge": [2.4, 2.58]}, "least_and_greatest_bond_angle_deg": [94, 134]}, "at_the_core": {"ang_from_the_core's_middle": 0.2, "side": "level with its middle", "clean_site's_Voronoi_volume_percent_over_the_crystal's": 2.6, "clean_site's_neighbours": {"Ge": 4}, "electron's_potential_energy_at_the_clean_site_over_the_far_atoms'_eV": 0.01, "nearest_atoms": "5 Ge at 2.43–2.77 Å", "ang_off_its_site": 0.81, "host_atoms_that_moved_over_0.3_bonds": 1, "Lowdin_charge_e": 0.81, "moment_added_to_the_cell_muB": 1.0, "guest's_Hirshfeld_moment_muB": 0.69, "charge_correction_eV": 0.03, "atoms": ["Ti 0.00 0.00 0.00", "Ge 0.03 -0.88 -2.27", "Ge 0.79 -0.68 2.32", "Ge -0.02 2.54 -0.46", "Ge -2.62 -0.68 -0.53", "Ge 2.62 -0.72 -0.54", "Ge 0.10 -3.02 1.56", "Ge -1.26 3.43 1.52", "Ge -0.74 0.16 3.98", "Ge 0.10 -3.28 -2.51", "Ge 2.35 3.41 -0.51", "Ge -3.96 0.20 1.40", "Ge 1.14 -4.04 -0.44", "Ge 4.06 0.15 1.31", "Ge -0.68 0.18 -4.34", "Ge -1.26 3.46 -2.41"]}, "in_the_perfect_crystal": {"nearest_atoms": "4 Ge at 2.51–2.52 Å", "ang_off_its_site": 0.01, "host_atoms_that_moved_over_0.3_bonds": 0, "Lowdin_charge_e": 0.87, "moment_added_to_the_cell_muB": 1.0, "guest's_Hirshfeld_moment_muB": 0.84, "charge_correction_eV": 0.04, "atoms": ["Ti 0.00 0.00 0.00", "Ge 1.19 -0.85 2.04", "Ge 1.20 -0.83 -2.05", "Ge -2.37 -0.85 0.01", "Ge 0.01 2.52 -0.02", "Ge -1.15 3.29 2.00", "Ge -3.49 -0.01 -2.00", "Ge 0.02 -0.03 4.03", "Ge 3.49 -0.01 2.02", "Ge 1.18 -3.28 -2.02", "Ge 0.03 -0.01 -4.03", "Ge 2.32 3.31 -0.01", "Ge -2.35 -3.29 0.01", "Ge -3.51 -0.03 2.01", "Ge -1.15 3.32 -2.01", "Ge 1.18 -3.30 2.05", "Ge 3.50 -0.01 -2.05"]}}, "notes_on_the_results": {"doubts": ["Our DFT code warned of gap_may_close in HSE06 and the dielectric-dependent r²SCAN hybrid."]}, "run_times": ["r²SCAN relaxation of the host alone in the dipole's cell, with a search for lower electronic states, in our DFT code (576 atoms): 376 s on 32 vCPUs (AMD EPYC).", "a search of a defect's sites and shapes, with the learned potential PET-MAD, 2 runs (576 atoms): 226 to 336 s each on 16 vCPUs (AMD EPYC, Intel Xeon).", "r²SCAN relaxation of the defect in the dipole's cell, with a search for lower electronic states, in our DFT code, 19 runs (576 atoms): 54 to 101 s each on one H100.", "relaxations with a learned potential, and not DFT, 8 runs (576 atoms): 4 to 14 s each on one shared H100.", "r²SCAN relaxation of the host after the guest has left, in the dipole's cell, with a search for lower electronic states, in our DFT code, 2 runs (576 atoms): 31 s each on one H100.", "HSE06 single point of the defect in the dipole's cell, with a search for lower electronic states, in our DFT code, 3 runs (576 atoms): 77 to 231 s each on one H100.", "HSE06 single point of the host alone in the dipole's cell, with a search for lower electronic states, in our DFT code (576 atoms): 48 s on one H200.", "r²SCAN relaxation of carriers that the clean core traps, in the dipole's cell, with a search for lower electronic states, in our DFT code, 2 runs (576 atoms): 417 to 443 s each on 32 vCPUs (AMD EPYC).", "dielectric-dependent r²SCAN hybrid single point of the defect in the dipole's cell, with a search for lower electronic states, in our DFT code (576 atoms): 111 s on one H100.", "dielectric-dependent r²SCAN hybrid single point of the host alone in the dipole's cell, with a search for lower electronic states, in our DFT code (576 atoms): 61 s on one H200.", "r²SCAN relaxation of the host alone in the perfect supercell, with a search for lower electronic states, in our DFT code (576 atoms): 359 s on 32 vCPUs (AMD EPYC).", "r²SCAN relaxation of the defect in the perfect supercell, with a search for lower electronic states, in our DFT code, 8 runs (576 atoms): 55 to 144 s each on one H100.", "HSE06 single point of the defect in the perfect supercell, with a search for lower electronic states, in our DFT code, 2 runs (576 atoms): 109 to 255 s each on one H100.", "HSE06 single point of the host alone in the perfect supercell, with a search for lower electronic states, in our DFT code (576 atoms): 46 s on one H200.", "dielectric-dependent r²SCAN hybrid single point of the defect in the perfect supercell, with a search for lower electronic states, in our DFT code (576 atoms): 218 s on one H100.", "dielectric-dependent r²SCAN hybrid single point of the host alone in the perfect supercell, with a search for lower electronic states, in our DFT code (576 atoms): 62 s on one H200."]}